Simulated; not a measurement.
{"formula": "Er2ZnS4", "space_group": "Pnma", "property": "band gap under pressure", "method": {"name": "r²SCAN, from cells of slightly less and more volume with the shape and atoms relaxed, at 0 K", "program": "our DFT code", "known_error": "In our tests of r²SCAN on nine mostly stiff crystals without moments, the gap's dE/d ln V was on average 1.0 eV from the measured one and its dE/dP 7 meV per GPa, though a soft crystal's error per GPa can be many times that; none of those tests used our PAW files with 4f in the core."}, "notes": ["With 4f held in the core, the band edges are those of the other electrons, and the real crystal may have a 4f level between them.", "The remaining notes are on the crystal's structure and ground state.", "Er is calculated as trivalent, with its 4f electrons held in the core, so their moment and levels are left out. Its PAW file is pslibrary's, regenerated with an added f projector that was set by agreement with VASP.", "The gap in r²SCAN is usually too narrow, but the 4f levels that are left out, above all Pr's and Tb's, can really lie inside a wide gap, and make the real one narrower still."], "caution": "The crystal's structure or ground state is in some doubt; see the notes after the results.", "structure": {"cell": {"a": 13.372, "b": 7.791, "c": 6.27}, "sites": [["Er", "4a", 0, 0, 0], ["Er", "4c", 0.2343, 0.25, 0.4956], ["Zn", "4c", 0.4083, 0.25, 0.9117], ["S", "4c", 0.0701, 0.25, 0.7434], ["S", "4c", 0.4098, 0.25, 0.2751], ["S", "8d", 0.1681, 0.5132, 0.2443]], "relaxed_in": "r²SCAN", "starting_structure": "a calculated one from the Materials Project"}, "values": {"gap_slope_with_pressure_meV_per_GPa": -24.9, "gap_slope_with_log_volume_eV": 1.84, "least_direct_gap_slope_with_log_volume_eV": 1.84, "hydrostatic_bulk_modulus_GPa": 73.8}, "ground_state": {"method": "r²SCAN", "program": "our DFT code", "energy_above_hull_meV_per_atom": 13, "band_gap_eV": 2.76, "magnetic_order_without_4f_moments": "none"}, "notes_on_the_results": {"notes": ["With 2% less and more volume (steps of 0.02 in ln V), and the shape and atoms relaxed, the pressure changes by +1.54 and −1.42 GPa, which is a bulk modulus of 73.8 GPa. Each 1% of volume changes a by 0.38%, b by 0.35% and c by 0.27%.", "The r²SCAN gap changes by −38 meV when squeezed and by +35 meV when stretched, so dE/d ln V is 1.84 eV and dE/dP is −24.9 meV per GPa.", "The gap stays direct, so the least direct gap has nearly the same slope.", "The remaining notes are on the crystal's structure and ground state.", "Learned potentials relaxed some other structures of this formula and put them higher, and DFT didn't calculate them, so one may still be lower."]}, "run_times": {"this_property": ["Our DFT code, r²SCAN relaxation in a fixed cell, 6 runs (28 atoms, 72 k-points): from 18 s (1 step) to 41 s (4 steps) on 16 vCPUs (AMD EPYC), summing to 2.8 min.", "Our DFT code, r²SCAN single point with band energies, 3 runs (28 atoms, 18 k-points, bands at 33 k-points): 15 to 19 s each on 16 vCPUs (AMD EPYC), summing to 52 s.", "Together these used 59 vCPU-minutes."]}}